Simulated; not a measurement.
{"formula": "PrNi", "space_group": "Cmcm", "property": "relaxed structure and ground state", "method": {"name": "r²SCAN+rVV10", "program": "our DFT code", "in_general": "The crystal is relaxed with density functional theory in our DFT code, a plane-wave PAW code, using r²SCAN+rVV10, with spin. That is r²SCAN, a meta-GGA functional, with the nonlocal rVV10 term for dispersion forces. DFT starts from a learned potential's guess (PET-MAD or PET-OMat) where that lies near the starting structure, and from the starting structure too where the guess goes far. A few collinear magnetic orders are tried wherever a moment survives, and the relaxation keeps the starting symmetry unless such an order lowers it. All this is at 0 K, for perfectly ordered crystals, without zero-point energy, spin–orbit coupling or a Hubbard U.", "caveats": ["Holding 4f in the core leaves false steps in formation energy. Beyond La's own error against measurement, our sesquioxides in plain r²SCAN are bound too weakly by 0.4 eV for each Pr, 0.25 for Nd and 0.1 for Sm, and too strongly by up to 0.1 for Tb to Er and 0.2 for Tm.", "The steps are smaller in alloys. The energy above competing phases mostly cancels these steps. A frozen 4f shell overstates the lanthanides' contraction. In our r²SCAN tests against measured cells, insulators' volumes were typically 2% too large with Pr or Nd and 1 to 2% too small with Dy to Tm, against 0.5% too large with Y, La or Lu.", "Our PAW files hold the 4f electrons of Pr in the core, as those of a trivalent ion, so its 4f moments and levels are left out unless a method treats that shell by name."]}, "notes": ["Pr is calculated as trivalent, with its 4f electrons held in the core, so their moment and levels are left out. Its PAW file is pslibrary's, regenerated by Quantum ESPRESSO 7.5's atomic code with an added f projector that was set by agreement with VASP.", "Holding 4f in the core leaves false steps in formation energy. Beyond La's own error against measurement, our sesquioxides in plain r²SCAN are bound too weakly by 0.4 eV for each Pr, 0.25 for Nd and 0.1 for Sm, and too strongly by up to 0.1 for Tb to Er and 0.2 for Tm. Gd's and Lu's, with 4f in the valence, are 0.15 and 0.2 too weak on that scale. The steps are smaller in alloys. The energy above competing phases mostly cancels these steps. A frozen 4f shell overstates the lanthanides' contraction. In our r²SCAN tests against measured cells, insulators' volumes were typically 2% too large with Pr or Nd and 1 to 2% too small with Dy to Tm, against 0.5% too large with Y, La or Lu."], "values": {"volume_Å3_per_atom": 21.85, "density_g_per_cm3": 7.59, "formation_energy_eV_per_atom": -0.222, "band_gap_eV": 0.0, "magnetic_order_without_4f_moments": "none"}, "structure": {"cell": {"a": 3.831, "b": 10.598, "c": 4.305}, "sites": [["Pr", "4c", 0, 0.1375, 0.25], ["Ni", "4c", 0, 0.431, 0.25]], "relaxed_in": "r²SCAN+rVV10", "starting_structure": "a measured one from the Crystallography Open Database", "before_relaxation": {"space_group": "Cmcm", "cell": {"a": 3.831, "b": 10.543, "c": 4.369}, "sites": [["Pr", "4c", 0, 0.1382, 0.25], ["Ni", "4c", 0, 0.4276, 0.25]]}}, "measured": ["Measured at an unlisted temperature: a = 3.831 Å, b = 10.543 Å and c = 4.369 Å (Physical Review B 68, 134452, 2003; COD 1534001). The relaxed volume is 0.9% smaller. In the measured cell, the relaxed fractional coordinates put every atom within 0.04 Å of its measured place."], "notes_on_the_results": {"notes": ["Relaxed PrNi: space group Cmcm, 4 atoms in the primitive cell, 21.85 Å³ per atom, 7.59 g/cm³", "Neighbours: Pr has 7 Ni (2 at 2.91, 4 at 2.97 and 1 at 3.11 Å) and 8 Pr (2 at 3.62, 4 at 3.74 and 2 at 3.83 Å). Ni has 2 Ni at 2.60 Å (112° apart) and 7 Pr (2 at 2.91, 4 at 2.97 and 1 at 3.11 Å).", "Formation energy: −0.222 eV per atom, from double hcp Pr (space group P6_3/mmc) and ferromagnetic fcc Ni (space group Fm-3m).", "Magnetism: no moments. No lower state came from starting with parallel or opposed spins. Pr's 4f moment is left out, since its 4f electrons are held in the core.", "Band gap (r²SCAN+rVV10): none, so it is a metal. The density of states at the Fermi level, averaged over about 0.1 eV, is 0.76 per eV per atom."]}, "run_times": {"this_calculation": ["Our DFT code, r²SCAN+rVV10 single point, 9 runs: from 4 s (4 atoms, 420 k-points, light settings) to 11 s (8 atoms, 210 k-points, spin-polarised, light settings) on 4 vCPUs (AMD EPYC), summing to 66 s.", "Our DFT code, r²SCAN+rVV10 single point, 2 runs (8 atoms, 192 k-points, spin-polarised, light settings): 9 to 11 s each on 16 vCPUs (Intel Xeon).", "Our DFT code, r²SCAN+rVV10 relaxation (4 atoms, 480 k-points, 6 steps): 11 s on 4 vCPUs (AMD EPYC).", "Our DFT code, r²SCAN+rVV10 relaxation (4 atoms, 2,700 k-points, 7 steps): 22 s on 16 vCPUs (Intel Xeon).", "Our DFT code, r²SCAN+rVV10 single point with band energies (4 atoms, 480 k-points, bands at 418 k-points): 6 s on 16 vCPUs (Intel Xeon).", "Together these used 18 vCPU-minutes."]}}